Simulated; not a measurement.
{"material": "amorphous SiO₂/largely crystalline HfO₂ with an oxide layer of 75% Rb and 25% Ta", "family": "dipole layers between amorphous silica and largely crystalline hafnia", "design": {"dopant": "Ta", "codopant": "Rb", "share": 75}, "added_cations_1e14_per_cm2": {"Rb": 5.44, "Ta": 1.81}, "method": "Learned potentials made this structure. NEP89 quenched the two films, and PET-MAD relaxed them, and then, with every mass set to 25 u, melted the middle of the stack at 5000 K, held it at 3200 K for 4.5 ps, cooled it to 1400 K in 9 ps and then to 100 K, and relaxed it. r²SCAN at 500 eV (PAW, Γ point, dipole correction) then relaxed it for up to 12 steps, towards 0.12 eV/Å. Atoms tagged 0 stayed where the potentials put them, and those tagged 2 moved as one body. The undoped stacks' and crystalline oxides' values were calculated beforehand in the DFT code, with the same PAW files. A threshold shift is the vacuum step of a blank, which is the same stack with a layer of HfO₂, less this stack's.", "check_against_measurements": "This method missed its check: for six elements, differences between mean shifts were 0.32 V off, where 0.25 was allowed and predicting no change gives 0.44. That supports a large change's direction, and not its size. The other quantities are unchecked. No measured shift was compared for Rb.", "limits": "There is no silicon channel, gate metal or fixed charge, and the layer was put at the interface by hand. The potentials have no explicit long-range electrostatics. PET-MAD's energies favour large dipoles more than r²SCAN's do, so it probably exaggerates differences between layers. The slab's free faces can set its gap. The melt's height is fixed by an assumed volume for each oxide, which the added thickness mostly repeats.", "note": "This is one small glass. Its step scatters from glass to glass by 0.6 to 1.2 V, depending on the layer, so only the mean of many is a prediction. A state's shares are as the DFT code divides it among the atoms, and another division would give other shares.", "zero_of_the_shifts": "The blank only adds HfO₂ to HfO₂, which should shift nothing, yet its vacuum step lies 0.26 ± 0.05 V from that of the stack with no layer, for an unknown cause. So the zero of these shifts is unsure by about that much, and those from the blank were mostly more negative than the measured ones.", "threshold_shift_of_all_cells_V": {"mean": -1.514, "standard_error": 0.102, "cells": 122, "mean_from_the_stack_with_no_layer": -1.242}, "r2SCAN": {"vacuum_step_hafnia_less_silica_eV": 0.098, "slab_gap_eV": 3.923, "highest_filled_state_shares": {"O": 0.94, "Si": 0.01, "Hf": 0.02, "Rb": 0.01, "Ta": 0.02}, "lowest_empty_state_shares": {"O": 0.57, "Si": 0.08, "Hf": 0.06, "Rb": 0.22, "Ta": 0.08}, "threshold_shift_V": -2.026, "largest_force_left_eV_per_angstrom": 0.067, "dopants": {"Rb": {"effective_coordination_number": 4.95, "oxygen_bond_angstrom": 2.906, "share_of_its_oxygens_on_Si": 0.5, "share_of_its_oxygens_on_Hf": 0.41}, "Ta": {"effective_coordination_number": 4.34, "oxygen_bond_angstrom": 1.902, "share_of_its_oxygens_on_Si": 0.2, "share_of_its_oxygens_on_Hf": 0.6}}, "Si_O_Si_bridges": 46, "oxygens_on_one_Si": 4, "O_O_bonds": 0}, "structure_from_the_learned_potentials": {"cell_angstrom": [10.5, 10.5, 29.0], "elements": "O O O O Si O O Si Si Si O O Si O O O O Si Si O O O O O Si Si O Si O O O O O Si Si Si O Si Si Si Si O O O O O O Si O O O O O O O O O O Si Si Si O O Si O O Si O O O Si O O O O O Hf O O Hf O O O O Hf O O O O O O O Hf O Hf O Hf O O Hf O O Hf Hf Hf Hf O Hf Hf O O Hf O O Hf O O O O O O Hf Hf O Hf O O O O O Hf Hf Hf O O Hf O Hf O O Hf O O O O Rb Rb O O Rb O Rb O O Rb Ta Ta Rb O O", "tags": "1011010000011000100100010110010101111111100011011001010111101110100100012111122221221221111122111222111211122112121221212111211212122222122112221111111111111111", "positions_angstrom": [[2.505, 6.872, 9.872], [8.428, 9.501, 7.147], [1.234, 2.555, 9.335], [1.07, 6.026, 12.673], [6.46, 1.243, 5.67], [7.144, 6.58, 11.379], [7.334, 5.438, 5.387], [0.918, 10.482, 6.184], [5.293, 10.36, 7.915], [8.407, 6.592, 5.846], [3.147, 2.494, 5.753], [9.132, 5.065, 12.215], [6.504, 7.872, 10.652], [2.041, 4.934, 5.724], [6.105, 4.55, 7.637], [6.341, 0.931, 7.263], [5.203, 10.416, 9.514], [0.314, 2.493, 7.997], [7.405, 8.448, 7.842], [1.768, 9.952, 9.938], [0.814, 1.424, 6.907], [8.409, 8.034, 5.015], [5.873, 8.886, 7.454], [4.562, 5.122, 9.882], [0.693, 5.272, 6.591], [5.21, 10.37, 11.129], [5.606, 1.381, 11.672], [3.574, 0.929, 5.798], [9.287, 2.164, 8.39], [5.4, 2.787, 9.437], [3.861, 0.274, 7.274], [3.786, 9.934, 11.712], [2.281, 0.068, 5.286], [0.559, 9.451, 8.991], [2.611, 5.952, 13.278], [0.169, 5.069, 11.736], [6.911, 5.21, 13.635], [1.012, 6.615, 9.339], [9.087, 1.243, 9.703], [7.477, 5.141, 12.181], [2.174, 10.252, 11.534], [7.872, 6.982, 7.338], [10.147, 10.115, 5.236], [5.003, 0.852, 5.0], [6.311, 9.217, 11.61], [0.142, 7.962, 9.459], [0.218, 3.897, 7.256], [6.401, 2.417, 10.656], [2.113, 1.411, 11.578], [9.927, 5.966, 5.82], [1.153, 6.205, 7.819], [4.996, 7.586, 10.167], [7.592, 0.254, 5.01], [1.301, 9.6, 12.646], [3.555, 4.084, 7.764], [7.558, 1.39, 10.135], [3.702, 6.219, 12.079], [6.961, 3.77, 11.358], [0.967, 2.313, 10.931], [6.264, 4.364, 6.005], [3.905, 6.444, 10.506], [9.695, 10.287, 9.354], [0.22, 5.498, 10.181], [4.898, 4.13, 8.678], [9.954, 1.693, 11.01], [6.743, 2.852, 5.556], [3.355, 4.049, 6.138], [0.902, 3.636, 11.84], [0.94, 9.397, 7.388], [4.732, 4.597, 5.45], [8.635, 9.6, 5.537], [7.474, 8.374, 9.462], [4.573, 9.516, 22.184], [2.951, 9.684, 18.33], [1.288, 5.359, 16.138], [8.417, 4.266, 20.392], [9.66, 4.272, 18.844], [7.342, 0.77, 23.944], [2.044, 9.514, 21.978], [0.802, 2.516, 23.566], [7.342, 7.772, 23.956], [0.372, 2.641, 18.287], [7.342, 4.265, 23.95], [4.899, 4.27, 23.993], [4.376, 0.758, 18.781], [4.899, 7.764, 23.995], [4.578, 2.518, 22.179], [8.428, 7.86, 20.216], [0.098, 9.522, 18.492], [0.645, 4.251, 20.24], [3.207, 4.244, 20.277], [7.682, 9.542, 14.833], [6.047, 2.517, 23.573], [9.821, 9.516, 22.187], [4.437, 4.198, 18.526], [5.909, 7.796, 20.086], [6.994, 2.493, 19.842], [4.9, 0.769, 23.995], [7.293, 6.025, 21.995], [6.046, 9.516, 23.576], [3.022, 4.661, 14.143], [3.172, 7.736, 20.228], [9.721, 0.938, 18.622], [0.797, 6.017, 23.569], [1.804, 2.555, 19.862], [1.683, 9.529, 19.864], [2.968, 5.841, 18.247], [3.459, 7.766, 22.464], [6.042, 6.017, 23.576], [3.092, 2.407, 18.321], [8.335, 5.925, 18.35], [8.706, 7.768, 22.477], [0.669, 0.851, 20.073], [7.292, 9.518, 21.991], [6.941, 6.021, 19.832], [4.576, 6.018, 22.176], [10.154, 4.27, 23.997], [8.018, 9.778, 18.085], [2.095, 7.77, 23.942], [5.931, 4.226, 20.027], [9.822, 6.02, 22.183], [1.794, 5.978, 19.873], [6.939, 9.522, 19.866], [8.438, 0.741, 20.259], [3.462, 4.268, 22.461], [5.464, 9.547, 18.326], [5.869, 0.749, 20.202], [2.049, 2.519, 21.978], [0.68, 7.725, 20.111], [2.096, 4.264, 23.935], [4.368, 7.79, 18.531], [3.464, 0.767, 22.461], [8.71, 4.269, 22.476], [10.155, 0.768, 23.996], [9.825, 2.52, 22.183], [0.801, 9.514, 23.568], [9.81, 0.603, 16.412], [8.712, 0.768, 22.473], [2.095, 0.764, 23.932], [3.873, 7.516, 16.602], [9.728, 7.625, 18.657], [2.046, 6.023, 21.982], [10.153, 7.765, 24.0], [7.298, 2.522, 21.989], [5.506, 6.037, 18.37], [9.176, 5.606, 15.285], [9.217, 9.224, 12.327], [0.298, 5.946, 18.432], [3.171, 0.786, 20.382], [5.317, 3.129, 14.302], [9.605, 8.004, 16.511], [1.59, 2.627, 15.713], [8.385, 2.61, 18.37], [4.178, 4.36, 16.492], [1.796, 9.254, 15.575], [8.697, 9.617, 16.32], [3.016, 5.814, 16.04], [5.586, 7.741, 14.262], [2.804, 7.079, 14.402], [5.589, 2.394, 18.286]]}, "structure_after_r2SCAN": {"cell_angstrom": [10.5, 10.5, 29.0], "elements": "O O O O Si O O Si Si Si O O Si O O O O Si Si O O O O O Si Si O Si O O O O O Si Si Si O Si Si Si Si O O O O O O Si O O O O O O O O O O Si Si Si O O Si O O Si O O O Si O O O O O Hf O O Hf O O O O Hf O O O O O O O Hf O Hf O Hf O O Hf O O Hf Hf Hf Hf O Hf Hf O O Hf O O Hf O O O O O O Hf Hf O Hf O O O O O Hf Hf Hf O O Hf O Hf O O Hf O O O O Rb Rb O O Rb O Rb O O Rb Ta Ta Rb O O", "tags": "1011010000011000100100010110010101111111100011011001010111101110100100012111122221221221111122111222111211122112121221212111211212122222122112221111111111111111", "positions_angstrom": [[2.511, 6.884, 9.858], [8.428, 9.501, 7.147], [1.236, 2.558, 9.33], [1.061, 6.054, 12.661], [6.46, 1.243, 5.67], [7.156, 6.582, 11.369], [7.334, 5.438, 5.387], [0.918, 10.482, 6.184], [5.293, 10.36, 7.915], [8.407, 6.592, 5.846], [3.147, 2.494, 5.753], [9.13, 5.052, 12.202], [6.506, 7.875, 10.653], [2.041, 4.934, 5.724], [6.105, 4.55, 7.637], [6.341, 0.931, 7.263], [5.208, 10.42, 9.508], [0.314, 2.493, 7.997], [7.405, 8.448, 7.842], [1.789, 9.964, 9.904], [0.814, 1.424, 6.907], [8.409, 8.034, 5.015], [5.873, 8.886, 7.454], [4.555, 5.127, 9.874], [0.693, 5.272, 6.591], [5.21, 10.373, 11.126], [5.603, 1.383, 11.662], [3.574, 0.929, 5.798], [9.287, 2.164, 8.39], [5.397, 2.787, 9.432], [3.861, 0.274, 7.274], [3.784, 9.938, 11.697], [2.281, 0.068, 5.286], [0.561, 9.456, 8.994], [2.598, 5.991, 13.287], [0.171, 5.08, 11.738], [6.902, 5.215, 13.626], [1.015, 6.62, 9.342], [9.088, 1.247, 9.709], [7.478, 5.141, 12.178], [2.173, 10.249, 11.508], [7.872, 6.982, 7.338], [10.147, 10.115, 5.236], [5.003, 0.852, 5.0], [6.315, 9.223, 11.602], [0.145, 7.967, 9.45], [0.218, 3.897, 7.256], [6.4, 2.419, 10.655], [2.107, 1.405, 11.564], [9.927, 5.966, 5.82], [1.153, 6.205, 7.819], [5.001, 7.587, 10.162], [7.592, 0.254, 5.01], [1.283, 9.575, 12.589], [3.555, 4.084, 7.764], [7.558, 1.395, 10.13], [3.69, 6.231, 12.075], [6.962, 3.777, 11.341], [0.969, 2.323, 10.93], [6.264, 4.364, 6.005], [3.904, 6.453, 10.506], [9.703, 10.295, 9.355], [0.22, 5.504, 10.178], [4.898, 4.13, 8.678], [9.953, 1.714, 11.006], [6.743, 2.852, 5.556], [3.355, 4.049, 6.138], [0.913, 3.651, 11.828], [0.94, 9.397, 7.388], [4.732, 4.597, 5.45], [8.635, 9.6, 5.537], [7.476, 8.377, 9.457], [4.403, 9.544, 22.215], [2.806, 9.688, 18.368], [1.194, 5.464, 16.08], [8.248, 4.298, 20.423], [9.516, 4.298, 18.902], [7.172, 0.798, 23.975], [1.874, 9.542, 22.009], [0.632, 2.545, 23.597], [7.172, 7.8, 23.986], [0.229, 2.682, 18.321], [7.172, 4.293, 23.981], [4.729, 4.298, 24.023], [4.231, 0.781, 18.823], [4.728, 7.792, 24.026], [4.408, 2.547, 22.21], [8.265, 7.902, 20.228], [-0.058, 9.539, 18.52], [0.489, 4.283, 20.284], [3.047, 4.278, 20.291], [7.563, 9.658, 14.863], [5.877, 2.545, 23.604], [9.65, 9.544, 22.218], [4.303, 4.223, 18.571], [5.746, 7.831, 20.116], [6.842, 2.518, 19.878], [4.73, 0.797, 24.026], [7.123, 6.053, 22.026], [5.876, 9.544, 23.607], [2.994, 4.697, 14.146], [3.009, 7.751, 20.257], [9.572, 0.969, 18.661], [0.627, 6.045, 23.6], [1.654, 2.582, 19.893], [1.521, 9.551, 19.895], [2.834, 5.882, 18.249], [3.289, 7.795, 22.494], [5.872, 6.046, 23.607], [2.945, 2.432, 18.344], [8.191, 5.953, 18.39], [8.536, 7.796, 22.508], [0.508, 0.879, 20.097], [7.122, 9.546, 22.022], [6.792, 6.053, 19.87], [4.406, 6.047, 22.207], [9.984, 4.299, 24.028], [7.868, 9.888, 18.098], [1.925, 7.798, 23.973], [5.771, 4.252, 20.061], [9.652, 6.048, 22.214], [1.647, 6.007, 19.894], [6.791, 9.561, 19.896], [8.276, 0.768, 20.29], [3.292, 4.296, 22.492], [5.328, 9.579, 18.35], [5.705, 0.776, 20.243], [1.879, 2.547, 22.009], [0.515, 7.739, 20.136], [1.925, 4.292, 23.966], [4.233, 7.822, 18.58], [3.294, 0.795, 22.492], [8.54, 4.297, 22.506], [9.985, 0.796, 24.026], [9.655, 2.549, 22.214], [0.63, 9.542, 23.599], [9.722, 0.65, 16.442], [8.542, 0.796, 22.504], [1.925, 0.793, 23.963], [3.81, 7.554, 16.616], [9.579, 7.637, 18.687], [1.876, 6.051, 22.013], [9.983, 7.793, 24.03], [7.127, 2.551, 22.02], [5.37, 6.062, 18.409], [9.054, 5.579, 15.415], [9.202, 9.165, 12.47], [0.164, 5.96, 18.438], [3.002, 0.811, 20.404], [5.294, 3.152, 14.393], [9.418, 8.031, 16.54], [1.489, 2.68, 15.819], [8.238, 2.64, 18.411], [4.076, 4.389, 16.521], [1.691, 9.255, 15.651], [8.577, 9.687, 16.355], [2.94, 5.863, 16.064], [5.552, 7.771, 14.313], [2.78, 7.136, 14.389], [5.446, 2.42, 18.323]]}, "run_times": ["melt and quench of 2 cells with the learned potential PET-MAD, 64 runs (160 atoms): 2,483 to 6,581 s each on 4 vCPUs (AMD EPYC, Intel Xeon).", "r²SCAN relaxation, 122 runs (160 atoms): 119 to 1,539 s each on 16 vCPUs (AMD EPYC, Intel Xeon).", "HSE06 single point, 3 runs (160 atoms): 380 to 467 s each on 16 vCPUs (AMD EPYC)."]}